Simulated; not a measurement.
{"formula": "Rb2Ho2NpSe6", "space_group": "C2/m", "property": "altermagnetism and spin splitting", "method": {"name": "r²SCAN+rVV10", "program": "Our DFT code (and our DFT code for the ground state's spin–orbit coupling)", "known_error": "Its classing of a given order agreed with a second analysis for all 137 antiferromagnets in our tests, so it is as sure as the calculated order and structure."}, "notes": ["The class leaves out the moments of the 4f electrons that are held in the core, and so holds only while those have no order of their own.", "The values leave out spin–orbit coupling.", "The remaining notes are on the crystal's structure and ground state.", "Ho is calculated as trivalent, with its 4f electrons held in the core, so their moment and levels are left out. Its PAW file is pslibrary's, regenerated with an added f projector that was set by agreement with VASP.", "A partly filled 5f shell has several states in r²SCAN, and a calculation can end in one that is up to 0.1 eV per atom above the lowest, with another gap and another ranking of the magnetic orders.", "The moments on neptunium are the spins alone, without the orbital moment, which opposes the spin and is usually as large or larger. The real moments on neptunium, and their order, may be quite different, or they may vanish.", "r²SCAN puts the filled 5f levels of neptunium too high and the empty ones too low, so the real gap may be much wider than r²SCAN's.", "With spin–orbit coupling a gap in r²SCAN+rVV10 is usually too narrow, so it needn't be nearer the real one than the gap without.", "r²SCAN+rVV10 can choose the wrong magnetic order, or give one to a crystal that really has none."], "values": {"is_altermagnet_without_4f_moments": false, "largest_spin_moment_within_a_sphere_without_4f_moments_μB": 3.05}, "structure": {"cell": {"a": 7.141, "b": 12.374, "c": 8.398, "beta": 106.67}, "sites": [["Rb", "4g", 0, 0.1681, 0], ["Ho", "4h", 0, 0.3334, 0.5], ["Np", "2c", 0, 0, 0.5], ["Se", "4i", 0.2665, 0, 0.3067], ["Se", "8j", 0.2311, 0.1655, 0.6935]], "relaxed_in": "r²SCAN+rVV10", "starting_structure": "a calculated one from the Alexandria database"}, "ground_state": {"method": "r²SCAN+rVV10", "program": "Our DFT code, and our DFT code for spin–orbit coupling", "energy_above_hull_meV_per_atom": 10, "magnetic_order_without_4f_moments": "antiferromagnetic"}, "notes_on_the_results": {"notes": ["In the calculated order, spins are opposed in 2/3 of the Np–Np pairs at 7.14 Å and in all at 8.40 Å. The real crystal's pattern can be another.", "It isn't an altermagnet, since a translation takes one spin's atoms to the other's, which makes the two spins' bands the same at every k-point. None of the orders that were searched is one.", "The remaining notes are on the crystal's structure and ground state.", "The spins lie 7.1 Å or more apart and hardly couple, so they would be paramagnetic at all but the lowest temperatures.", "The earlier builds can't add it with PAW files that hold 4f electrons in the core. The runs started from the ground state's moments, but not from its filling of the f orbitals, and may have ended in another. The two runs' gaps are 1.38 eV with the coupling and 1.54 eV without it, and the gap that is given adds that change to the ground state's own. The run with the coupling was started afresh, and also from the state without it. The starts ended within 0.1 meV per atom of each other, and the first is given."]}}